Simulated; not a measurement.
{"formula": "NaPt3B", "space_group": "P6/mmm", "property": "relaxed structure and formation energy", "method": {"name": "r²SCAN", "program": "our DFT code", "known_error": "On alloys and other crystals with few anions or none in our tests, it missed measured formation enthalpies by 0.05 eV per atom and volumes by 1.5% on average. Its competing phases and elements may have used one too. Put on one zero, their energies agreed within 0.13 meV per atom in nine of ten, but about one magnetic run in fifty ended in another state."}, "notes": ["A learned potential took the relaxation's first steps, and DFT finished it. No distortion of lower symmetry was looked for, except any that an order of spins or orbitals brings, so the crystal may be unstable against one.", "The values with spin–orbit coupling rest on a further run, with no atom moved. All the others leave it out. In our tests on six compounds, our DFT code and VASP differed by 0.01 eV per atom on average in the coupling's effect on the formation energy.", "The hull is built from a list of measured and predicted phases of these elements, in the same method. Most of those were relaxed by a learned potential and then loosely by DFT, which in a few left the potential's cell as it was.", "In our tests the cohesive energies of 22 transition metals missed by 0.4 eV per atom on average, and a compound carries its elements' errors in proportion.", "The states at the Fermi level are averaged over about 0.1 eV.", "A label such as Na1 counts that element's sites, in the structure's order.", "The formation energy is relative to bcc Na, fcc Pt and α-rhombohedral B."], "caution": "Some of these results are doubtful; see the notes after them.", "structure": {"cell": {"a": 5.56, "c": 5.523}, "sites": [["Na", "1a", 0, 0, 0], ["Na", "1b", 0, 0, 0.5], ["Pt", "6i", 0.5, 0, 0.2577], ["B", "2c", "1/3", "2/3", 0]], "relaxed_in": "r²SCAN", "before_relaxation": {"source": "a calculated one from the Materials Project", "space_group": "P6/mmm", "cell": {"a": 5.555, "c": 5.54}, "sites": [["Na", "1a", 0, 0, 0], ["Na", "1b", 0, 0, 0.5], ["Pt", "6i", 0.5, 0, 0.258], ["B", "2c", "1/3", "2/3", 0]]}}, "values": {"formation_energy_eV_per_atom": -0.505, "energy_above_hull_meV_per_atom": 0, "cohesive_energy_eV_per_atom": 5.37, "band_gap_eV": 0.0, "states_at_fermi_level_per_eV_per_atom": 0.27, "unenhanced_sommerfeld_coefficient_mJ_per_K2_per_mol_of_atoms": 0.64, "density_g_per_cm3": 13.91, "volume_Å3_per_atom": 14.78, "magnetic_order": "none", "formation_energy_with_spin_orbit_eV_per_atom": -0.472, "band_gap_with_spin_orbit_eV": 0.0, "states_at_fermi_level_with_spin_orbit_per_eV_per_atom": 0.28, "dimensions_of_bonding": 3, "is_polar": false, "nearest_neighbours_Å": {"Pt–B": 2.15, "Na–Na": 2.76}, "neighbours": {"Na1": "2 Na at 2.76 Å (180° apart) and 12 Pt at 3.12 Å", "Na2": "2 Na at 2.76 Å (180° apart) and 12 Pt at 3.09 Å", "Pt": "2 B at 2.15 Å (97° apart), 6 Pt (1 at 2.68, 4 at 2.78 and 1 at 2.85 Å) and 4 Na (2 at 3.09 and 2 at 3.12 Å)", "B": "6 Pt at 2.15 Å [BPt₆ trigonal prism]"}, "lowest_mixture_of_other_formulas": [{"formula": "Na3Pt9B5", "space_group": "Cmcm", "share_of_atoms": 0.567, "formation_energy_eV_per_atom": -0.479, "structure_is_from": "the Materials Project"}, {"formula": "NaPt2", "space_group": "Fd-3m", "share_of_atoms": 0.3, "formation_energy_eV_per_atom": -0.438, "structure_is_from": "the Materials Project"}, {"formula": "Pt3B", "space_group": "P222_1", "share_of_atoms": 0.133, "formation_energy_eV_per_atom": -0.238, "structure_is_by_analogy": true}], "energy_above_that_mixture_meV_per_atom": -70}, "measured": ["Measured: volume 14.67 Å³/atom (diffraction)."], "notes_on_the_results": {"notes": ["Learned potentials relaxed some other structures of this formula and put them higher, and DFT didn't calculate them, so one may still be lower. The nearest is in space group P-62m, and is estimated to lie about 30 meV per atom higher.", "The relaxed crystal is itself among the listed phases, one from the Materials Project, and the Materials Project or the COD lists a sample in its space group.", "No lower state came from starting with parallel spins.", "Its electrons could fill whole bands, but these overlap the next by at least 1.86 eV."]}, "run_times": {"relaxation_and_ground_state": ["Our DFT code, r²SCAN single point, 5 runs (10 atoms): from 8 s (4×4×4 k-mesh, spin-polarised) to 13 s (7×7×7 k-mesh, spin-polarised, light settings) on 4 vCPUs (AMD EPYC), summing to 51 s.", "Our DFT code, r²SCAN relaxation (10 atoms, 7×7×7 k-mesh, 5 steps): 14 s on 4 vCPUs (AMD EPYC).", "Our DFT code, r²SCAN relaxation (10 atoms, 9×9×9 k-mesh, 4 steps): 7 s on 16 vCPUs (AMD EPYC).", "Our DFT code, r²SCAN single point with band energies (10 atoms, 7×7×7 k-mesh, bands at 133 k-points): 10 s on 16 vCPUs (AMD EPYC).", "Our DFT code, r²SCAN single point with density of states (10 atoms, 162 k-points, 1,296-point k-mesh for the density of states): 16 s on 4 vCPUs (AMD EPYC).", "Our DFT code, r²SCAN+SOC single point with density of states (10 atoms, 162 k-points, 1,296-point k-mesh for the density of states): 18 s on 16 vCPUs (AMD EPYC).", "Together these used 15 vCPU-minutes."]}}